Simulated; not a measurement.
{"formula": "Ca3V2O8", "space_group": "C2/m", "property": "core-level shift in X-ray photoemission", "of": {"line": "Ca 2p", "reference": "calcium, in space group 225"}, "method": {"name": "r²SCAN without spin–orbit coupling, with a core electron taken out of one atom in a supercell of 52 atoms, and the valence electrons relaxed (ΔSCF). Our own script subtracts the reference crystal's result", "program": "VASP 6.6.1, with our DFT code and pydefect 0.10.1 for a charged supercell's images", "known_error": "In our tests on 16 lines of oxides with a gap, 11 shifts were 0.4 to 1.5 eV above the measured ones, by 1.1 on average, and the others, which were Ti's and those of the narrow-gap Bi₂O₂Se, were up to 0.8 below them."}, "notes": ["The hole leaves the supercell charged. The screening part includes a correction of +0.64 eV for its periodic images, with the electrons' permittivity of 3.6 to 3.8 that our DFT code gives in r²SCAN.", "Counted from the valence band's top, as the known error's measurements of such crystals are too, a shift tells as much of that top as of the atom's charge. Counted from the Fermi level, as most spectra are, the line would lie higher by up to that top's real distance from the conduction band. The top is r²SCAN's, whose error differs between kinds of state, so a small shift between two crystals with unlike tops may be the functional's.", "The sites of Ca are numbered as the structure lists them, and a value without a site is the mean over its atoms.", "A positive shift is a higher binding energy than the reference's. The initial-state part is from the level's depth in the ground state, and the screening part is positive where the hole is screened less well than in the reference. Satellites, vibrations and surfaces are left out.", "The level's depth is from the crystal's own cell, and the screening part from two runs of the supercell with the same settings, with the hole and without. There the hole's atom is a species of its own, and the others may have softer PAW files.", "The reference was calculated at its measured structure.", "The remaining notes are on the crystal's structure and ground state.", "In our tests on thirteen oxides of pentavalent V, the gap in r²SCAN was from 13% narrower than the measured one to 30% wider, and more often wider."], "structure": {"cell": {"a": 9.819, "b": 5.498, "c": 6.838, "beta": 114.37}, "sites": [["Ca", "2a", 0, 0, 0], ["Ca", "4i", 0.1763, 0, 0.5851], ["V", "4i", 0.3943, 0, 0.2079], ["O", "4i", 0.2577, 0, 0.3055], ["O", "4i", 0.3177, 0, 0.9387], ["O", "8j", -0.0013, 0.2407, 0.2947]], "relaxed_in": "r²SCAN", "starting_structure": "a calculated one from the Materials Project"}, "values": {"binding_energy_from_the_valence_band_top_eV": 344.44, "binding_energy_shift_eV": -1.76, "initial_state_part_eV": -4.45, "screening_part_eV": 2.68, "binding_energy_from_the_valence_band_top_by_site_eV": {"Ca1": 344.62, "Ca2": 344.34}, "binding_energy_shift_by_site_eV": {"Ca1": -1.58, "Ca2": -1.86}, "initial_state_part_by_site_eV": {"Ca1": -4.35, "Ca2": -4.5}, "screening_part_by_site_eV": {"Ca1": 2.77, "Ca2": 2.64}, "counted_from": "the valence band's top", "reference_counted_from": "the Fermi level"}, "ground_state": {"method": "r²SCAN", "program": "our DFT code", "energy_above_hull_meV_per_atom": 0, "magnetic_order": "none"}, "run_times": {"this_property": ["Our DFT code, r²SCAN DFPT permittivity and Born charges with their ground state (13 atoms, 60 k-points): 1.7 min on 16 vCPUs (AMD EPYC).", "pydefect, image-charge correction: 2 s on 4 vCPUs (AMD EPYC).", "Its runs, timed or not, include those on its reference."]}}